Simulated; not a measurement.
{"formula": "CaCuMg6O8", "space_group": "P4/mmm", "property": "band gap", "method": {"name": "HSE06, without phonons or spin–orbit coupling", "program": "dft", "known_error": "In our tests on nine magnetic oxides of copper, HSE06's gap was always wider than the measured one, by 1.4 eV on average."}, "notes": ["The remaining notes are on the crystal's structure and ground state.", "Without a U, r²SCAN can turn an insulating oxide or halide with moments into a metal.", "r²SCAN can give a metal moments that are too large, or that the real one lacks, and can choose the wrong order."], "caution": "The crystal's structure or ground state is in some doubt; see the notes after the results.", "structure": {"cell": {"a": 4.345, "c": 8.452}, "sites": [["Ca", "1a", 0, 0, 0], ["Cu", "1b", 0, 0, 0.5], ["Mg", "1c", 0.5, 0.5, 0], ["Mg", "1d", 0.5, 0.5, 0.5], ["Mg", "4i", 0, 0.5, 0.2588], ["O", "2e", 0, 0.5, 0.5], ["O", "2f", 0, 0.5, 0], ["O", "2g", 0, 0, 0.2666], ["O", "2h", 0.5, 0.5, 0.2508]], "relaxed_in": "r²SCAN", "starting_structure": "a calculated one from the Alexandria database"}, "values": {"band_gap_eV": 1.38, "gap_type": null, "least_direct_gap_eV": null, "sizes_of_the_largest_moments_within_atomic_spheres_μB": {"Cu": 0.76}}, "ground_state": {"method": "r²SCAN", "program": "dft", "energy_above_hull_meV_per_atom": 97, "band_gap_eV": 0.0, "magnetic_order": "antiferromagnetic", "kind_of_order_is_decided_in_this_method": false}, "notes_on_the_results": {"notes": ["Whether the gap is direct is left open, since the calculated cell, of 32 atoms, is nearly 16 copies of a smaller one, whose bands it folds together.", "The structure was relaxed as a metal's, since r²SCAN leaves it no gap.", "The remaining notes are on the crystal's structure and ground state.", "The magnetic order is undecided, since the lowest states are too close to rank with confidence.", "The Cu ions lie on a symmetry axis and, by a rough count from the net moment, may have their d level partly filled, and no run started from a Jahn–Teller distortion that alternates from ion to ion. So r²SCAN could have missed a gap that needs such a distortion, or an order of the orbitals or charges.", "The ground state's Fermi level lies about 0.8 eV below a gap of about 1.8 eV, with 2 holes between them for every 32 atoms."]}, "run_times": {"this_property": ["HSE06 single point with band energies, 2 runs (32 atoms, 50 k-points, spin-polarised): 38 s (bands at 2 k-points) and 58 s (bands at 3 k-points) on 16 vCPUs (AMD EPYC)."]}}